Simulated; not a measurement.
{"material": "amorphous Sn₅₈Zr₂₆In₁₆ oxide", "family": "amorphous oxide semiconductors", "design": {"base": "Sn", "second": "Zr", "second_percent": 26, "third": "In", "third_percent": 16, "fourth": null, "fourth_percent": 0}, "nominal_atomic_percent": {"In": 5.48, "O": 65.75, "Sn": 19.86, "Zr": 8.9}, "method": "One cell of this glass, which learned potentials quenched from the melt and DFT then relaxed. One cell's values scatter about the glass's. Springs kept the hot anions from pairing. So fast a quench leaves more disorder than a real glass has, and the composition may really crystallise or unmix. VASP then calculated the cells in r²SCAN+rVV10 at one k-point, without spin. A cell counts as relaxed if no force is over 0.15 eV/Å. A learned potential proposes how the ions follow a strain or a field, and directions in which it slides are pinned. That can leave one cell's modulus a fifth too high. The moduli are Voigt's averages, an upper bound. Neighbours are counted within 1.32 times the cation's usual distance to its three nearest anions, and their means are over the cations. The mean bond length averages each kind of bond's median. The formation energy is from the elements' crystals and molecules, whose runs had their own cutoff and k-meshes, with no correction. The electrons' responses are plain r²SCAN's. ε∞ is from our DFT code, by perturbation theory on a 3×3×3 mesh, with the cells as VASP had relaxed them. The ions' part of κ is VASP's, with Born charges from a finite field at one k-point. The spectrum is VASP's, of independent electrons on a 3×3×3 mesh, with the empty bands raised by HSE06's shift. Tauc's line is fitted where α is 30,000 to 200,000 per cm, and no gap is given where it ends well below the cells' lowest transitions. The index is at 633 nm, from our DFT code's ε∞, with that spectrum's dispersion.", "check_against_measurements": {"summary": "Against measurements on dense films and bulk glasses of oxides and oxynitrides, this method's mean error, and its root-mean-square error in a change, were: density 1% low and 5% (45 cases); Young's modulus 18% low and 21% (29 cases); index 1% high and 3% (34 cases); dielectric constant κ 3% low and 37% (76 cases); Tauc gap 13% low and 23% (31 cases, and 1 with no value). Over amorphous materials of all sorts, they were 1% high and 2% for 50 bond lengths, and 1% high and 13% for 53 coordination numbers. No formation energy or thermal conductivity was compared. Those cases had ε∞ from VASP's finite field at one k-point, so the index and κ with our DFT code's ε∞ haven't been compared with measurements.", "properties": {"density": {"bar": "met", "least_change_taken_as_resolved": "12%"}, "Young's modulus": {"bar": "missed, with an error in a change of 21% (23% among films), against a bar of 11% and 64% for predicting no change", "least_change_taken_as_resolved": "26%"}, "refractive index": {"bar": "missed, with an error in a change of 4.1% among films, against a bar of 3.5% and 19% for predicting no change", "least_change_taken_as_resolved": "7%"}, "dielectric constant κ": {"bar": "missed, with an error in a change of 37% (45% among films), against a bar of 15% and 90% for predicting no change", "least_change_taken_as_resolved": "57%"}, "mean bond length": {"bar": "missed, with an error in a change of 2.7% among films, against a bar of 2% and 22% for predicting no change", "least_change_taken_as_resolved": "4%"}, "mean coordination number": {"bar": "missed, with an error in a change of 13% (15% among films), against a bar of 10% and 69% for predicting no change", "least_change_taken_as_resolved": "17%"}}}, "atoms_in_the_cell": {"In": 6, "O": 67, "Sn": 20, "Zr": 9}, "density_g_per_cm3": 6.506, "youngs_modulus_gpa": 145.447, "mean_coordination": 6.2, "mean_bond_length_angstrom": 2.12, "formation_energy_ev_per_atom": -2.235, "static_dielectric_constant": 17.702, "refractive_index": 2.176, "tauc_gap_ev": 2.802, "bulk_modulus_gpa": 128.134, "shear_modulus_gpa": 55.48, "electronic_dielectric_constant": 4.534, "hse06_gap_between_levels_at_gamma_ev": 2.395, "failures": [], "structure_from_the_learned_potential": {"cubic_cell_side_angstrom": 10.832, "positions_angstrom": {"In": [[2.055, 5.617, 2.221], [8.289, 9.906, 6.639], [1.834, 8.114, 7.89], [6.06, 2.204, 6.494], [2.788, 9.099, 2.137], [4.087, 7.422, 10.066]], "O": [[7.712, 2.678, 8.904], [2.917, 4.257, 8.479], [6.287, 3.788, 4.699], [9.141, 5.906, 2.726], [9.235, 0.189, 3.031], [9.844, 0.118, 5.628], [2.825, 6.498, 6.537], [6.738, 6.494, 3.949], [7.308, 7.749, 1.657], [6.907, 0.394, 7.561], [2.407, 4.033, 0.892], [1.164, 1.645, 0.358], [8.528, 5.308, 8.093], [0.044, 5.12, 6.795], [3.925, 3.553, 5.926], [10.524, 8.104, 8.809], [1.421, 10.173, 8.536], [7.27, 6.456, 10.027], [3.581, 2.075, 10.683], [9.744, 6.761, 10.668], [4.002, 8.372, 8.195], [6.992, 8.4, 7.584], [0.1, 4.183, 1.951], [3.993, 5.945, 3.614], [4.628, 8.54, 0.887], [1.887, 1.762, 8.087], [4.84, 5.667, 9.144], [9.995, 8.3, 4.0], [1.532, 7.465, 1.566], [6.658, 1.252, 0.372], [4.771, 9.431, 5.822], [0.922, 1.8, 2.849], [0.695, 8.215, 6.176], [4.432, 0.998, 7.173], [5.357, 6.55, 6.148], [2.021, 7.288, 9.777], [4.192, 10.509, 9.758], [7.425, 9.107, 4.736], [8.071, 2.428, 6.163], [3.856, 1.199, 4.318], [3.974, 0.118, 1.949], [6.67, 0.866, 4.764], [8.388, 4.087, 0.266], [4.819, 2.903, 2.283], [1.344, 2.904, 5.788], [0.306, 4.242, 9.622], [2.62, 3.658, 3.341], [8.612, 5.541, 5.462], [5.684, 3.711, 10.571], [9.467, 1.437, 0.138], [1.114, 10.19, 2.872], [6.667, 9.958, 9.798], [10.283, 2.501, 7.658], [5.926, 4.049, 7.519], [2.357, 8.479, 4.19], [1.498, 9.978, 0.362], [9.406, 10.682, 8.359], [4.151, 6.005, 0.907], [6.588, 10.209, 2.381], [0.852, 5.575, 4.141], [9.049, 7.668, 6.566], [4.779, 8.434, 3.439], [9.753, 9.313, 1.148], [9.634, 3.326, 4.573], [7.961, 2.756, 2.785], [1.573, 0.078, 5.932], [6.63, 5.044, 1.95]], "Sn": [[8.381, 9.12, 2.79], [1.099, 3.704, 7.885], [4.256, 5.189, 7.22], [6.627, 2.989, 1.327], [10.481, 6.68, 5.327], [10.38, 3.269, 0.278], [7.177, 7.299, 5.725], [0.657, 3.528, 3.891], [0.194, 0.576, 7.409], [5.479, 6.884, 2.293], [8.289, 6.072, 0.959], [3.872, 7.626, 5.156], [2.909, 1.628, 6.023], [5.51, 10.401, 0.598], [3.786, 4.22, 10.376], [0.663, 9.582, 4.669], [8.544, 1.516, 4.36], [9.181, 3.948, 6.716], [4.486, 3.969, 4.002], [2.406, 0.597, 9.82]], "Zr": [[10.784, 0.284, 1.493], [0.417, 8.129, 10.795], [7.952, 0.851, 9.508], [5.27, 10.477, 4.026], [5.258, 9.952, 7.981], [7.918, 4.713, 3.7], [2.823, 2.096, 1.857], [8.757, 7.246, 8.716], [6.927, 4.535, 9.209]]}}, "structure_relaxed_by_dft": {"cubic_cell_side_angstrom": 10.815, "positions_angstrom": {"In": [[2.06, 5.61, 2.224], [8.271, 9.902, 6.604], [1.817, 8.1, 7.888], [6.067, 2.192, 6.499], [2.796, 9.079, 2.134], [4.081, 7.402, 10.051]], "O": [[7.707, 2.684, 8.87], [2.913, 4.239, 8.462], [6.284, 3.76, 4.69], [9.121, 5.914, 2.733], [9.222, 0.187, 3.021], [9.838, 0.129, 5.605], [2.807, 6.481, 6.532], [6.717, 6.476, 3.949], [7.289, 7.739, 1.657], [6.898, 0.394, 7.55], [2.4, 4.023, 0.896], [1.163, 1.642, 0.345], [8.501, 5.329, 8.087], [0.038, 5.108, 6.779], [3.902, 3.558, 5.909], [10.509, 8.102, 8.808], [1.416, 10.157, 8.512], [7.237, 6.465, 10.02], [3.582, 2.073, 10.665], [9.719, 6.745, 10.647], [3.983, 8.355, 8.18], [6.959, 8.397, 7.567], [0.083, 4.19, 1.947], [3.981, 5.937, 3.629], [4.625, 8.523, 0.881], [1.889, 1.762, 8.079], [4.832, 5.656, 9.125], [9.98, 8.284, 3.995], [1.529, 7.455, 1.582], [6.643, 1.251, 0.354], [4.766, 9.418, 5.812], [0.907, 1.802, 2.831], [0.686, 8.206, 6.17], [4.428, 0.997, 7.161], [5.349, 6.541, 6.156], [2.017, 7.254, 9.769], [4.192, 10.495, 9.74], [7.411, 9.082, 4.716], [8.077, 2.41, 6.159], [3.847, 1.185, 4.3], [3.977, 0.121, 1.933], [6.678, 0.855, 4.761], [8.372, 4.084, 0.257], [4.82, 2.894, 2.288], [1.34, 2.89, 5.775], [0.317, 4.24, 9.594], [2.617, 3.635, 3.336], [8.581, 5.537, 5.468], [5.671, 3.712, 10.563], [9.45, 1.44, 0.126], [1.124, 10.167, 2.862], [6.677, 9.924, 9.779], [10.268, 2.495, 7.651], [5.919, 4.044, 7.497], [2.354, 8.457, 4.189], [1.492, 9.964, 0.356], [9.393, 10.653, 8.334], [4.142, 5.99, 0.922], [6.585, 10.196, 2.371], [0.855, 5.567, 4.141], [9.031, 7.665, 6.571], [4.774, 8.42, 3.435], [9.727, 9.301, 1.14], [9.617, 3.339, 4.569], [7.965, 2.748, 2.771], [1.578, 0.077, 5.915], [6.611, 5.033, 1.958]], "Sn": [[8.373, 9.099, 2.781], [1.099, 3.697, 7.851], [4.243, 5.177, 7.206], [6.624, 2.981, 1.323], [10.463, 6.668, 5.326], [10.368, 3.278, 0.272], [7.166, 7.28, 5.72], [0.653, 3.524, 3.881], [0.195, 0.576, 7.388], [5.471, 6.869, 2.292], [8.272, 6.062, 0.964], [3.865, 7.615, 5.161], [2.911, 1.624, 6.01], [5.514, 10.374, 0.591], [3.773, 4.201, 10.357], [0.665, 9.565, 4.658], [8.546, 1.525, 4.346], [9.144, 3.947, 6.742], [4.483, 3.971, 3.999], [2.402, 0.594, 9.8]], "Zr": [[10.769, 0.295, 1.487], [0.413, 8.105, 10.793], [7.946, 0.852, 9.485], [5.272, 10.465, 4.014], [5.248, 9.924, 7.962], [7.912, 4.701, 3.702], [2.839, 2.08, 1.859], [8.718, 7.28, 8.718], [6.909, 4.537, 9.197]]}}, "run_times": ["r²SCAN response to a field in our DFT code, 4 runs (97 to 102 atoms): 27 to 35 s each on one H100."]}